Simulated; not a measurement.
{"formula": "MnAu3Zn2", "space_group": "P4/mmm", "property": "electric field gradients and quadrupole couplings", "method": {"name": "r²SCAN", "program": "dft", "known_error": "In our tests on 74 crystals, none a known magnet or with a U, 83 quadrupole couplings lay typically 10% from the measured ones, but small ones can be far off, and in four salts with nearly degenerate d orbitals Fe's Mössbauer splittings were mostly 1.6 to 3 times too large."}, "notes": ["Spin–orbit coupling is left out, which can move the gradients at and beside Au. In our tests it moved some heavy elements' by next to nothing, and Bi's in Bi₂Se₃ by over half.", "The gradients are those of the magnetic state, whose order, uneven filling of the orbitals or slight distortion can give a site a gradient or an asymmetry that the structure's symmetry forbids. An NQR line leaves out the hyperfine field of that order, which would split it.", "The remaining notes are on the crystal's structure and ground state.", "r²SCAN can give a metal moments that are too large, or that the real one lacks, and can choose the wrong order."], "caution": "Some of these results are doubtful; see the notes after them.", "structure": {"cell": {"a": 3.181, "c": 9.45}, "sites": [["Mn", "1a", 0, 0, 0], ["Au", "1d", 0.5, 0.5, 0.5], ["Au", "2h", 0.5, 0.5, 0.1733], ["Zn", "2g", 0, 0, 0.3347]], "relaxed_in": "r²SCAN", "starting_structure": "a calculated one from the Alexandria database"}, "values": {"sites": null}, "ground_state": {"method": "r²SCAN", "program": "dft", "energy_above_hull_meV_per_atom": 10, "magnetic_order": "ferromagnetic"}, "notes_on_the_results": {"notes": ["The gradients are for atoms at rest. Vzz is the tensor's principal value of largest size, in 10²¹ V/m², and η its asymmetry. C_Q is the size of eQVzz/h, for ¹⁹⁷Au, which has spin 3/2 and Q = +547 mb (Stone, IAEA, INDC(NDS)-0833, 2021). A site's number counts its element's sites in the structure's order. None is given as a value, since a gradient at Au didn't settle.", "At Au1, Vzz = −4.19 along c and η = 0, so ¹⁹⁷Au has C_Q = 55.5 MHz and its NQR line at 27.7 MHz. A coarser mesh of k-points changes it by 10%.", "The gradient at Au2 didn't settle, since its Vzz of about −1.15 changes by 0.55 on a coarser mesh of k-points.", "By Löwdin's projections, Au1's d orbitals hold 9.79 electrons, and dxy + dx²−y² − (dxz + dyz)/2 − dz² is 0.00, with z along the axis of Vzz. These counts move charge from anions to cations, so they compare only between sites with like neighbours, and to about 0.03 electron. A positive imbalance makes Vzz more positive, but uneven p orbitals, which aren't counted, often outweigh it.", "Vzz at other sites: Mn +0.16, Zn −0.18.", "At another element's site that isn't called unsure, a coarser mesh of k-points may change the gradient by up to a quarter, or by 0.04 × 10²¹ V/m² where it is small."]}, "run_times": {"this_property": ["r²SCAN single point with electric field gradients, 2 runs (6 atoms, spin-polarised, 800 eV cutoff): 54 s (1,960 k-points) and 84 s (3,888 k-points) on 16 vCPUs (AMD EPYC).", "r²SCAN single point (6 atoms, 968 k-points, spin-polarised): 56 s on 4 vCPUs (AMD EPYC).", "Together these used 41 vCPU-minutes."]}}